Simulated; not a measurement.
{"formula": "Cu2ZnGa", "space_group": "Fm-3m", "property": "relaxed structure and formation energy", "method": {"name": "r²SCAN", "program": "dft", "known_error": "On alloys and other crystals with few anions or none in our tests, it missed measured formation enthalpies by 0.05 eV per atom and volumes by 1.5% on average. Its competing phases and elements may have used any of our builds. Put on one zero, their energies agreed within 0.13 meV per atom in nine of ten, but about one magnetic run in fifty ended in another state."}, "notes": ["A learned potential took the relaxation's first steps, and DFT finished it. No distortion of lower symmetry was looked for, except any that an order of spins or orbitals brings, so the crystal may be unstable against one.", "The hull is built from a list of measured and predicted phases of these elements, in the same method. Most of those were relaxed by a learned potential and then loosely by DFT, which in a few left the potential's cell as it was.", "In our tests the cohesive energies of 22 transition metals missed by 0.4 eV per atom on average, and a compound carries its elements' errors in proportion.", "The states at the Fermi level are averaged over about 0.1 eV.", "The formation energy is relative to fcc Cu, hcp Zn and α-Ga."], "structure": {"cell": {"a": 5.885}, "sites": [["Cu", "8c", 0.25, 0.25, 0.25], ["Zn", "4a", 0, 0, 0], ["Ga", "4b", 0.5, 0.5, 0.5]], "relaxed_in": "r²SCAN", "before_relaxation": {"source": "a calculated one from the Alexandria database", "space_group": "Fm-3m", "cell": {"a": 5.965}, "sites": [["Cu", "8c", 0.25, 0.25, 0.25], ["Zn", "4a", 0, 0, 0], ["Ga", "4b", 0.5, 0.5, 0.5]]}}, "values": {"formation_energy_eV_per_atom": -0.083, "energy_above_hull_meV_per_atom": 39, "cohesive_energy_eV_per_atom": 3.11, "band_gap_eV": 0.0, "states_at_fermi_level_per_eV_per_atom": 0.18, "unenhanced_sommerfeld_coefficient_mJ_per_K2_per_mol_of_atoms": 0.42, "density_g_per_cm3": 8.55, "volume_Å3_per_atom": 12.74, "magnetic_order": "none", "dimensions_of_bonding": 3, "is_polar": false, "nearest_neighbours_Å": {"Cu–Ga": 2.55, "Cu–Zn": 2.55}, "neighbours": {"Cu": "4 Ga at 2.55 Å, 4 Zn at 2.55 Å and 6 Cu at 2.94 Å", "Zn": "8 Cu at 2.55 Å and 6 Ga at 2.94 Å", "Ga": "8 Cu at 2.55 Å and 6 Zn at 2.94 Å"}, "lowest_mixture_of_other_formulas": [{"formula": "Cu10Ga7", "space_group": "C2/m", "share_of_atoms": 0.563, "formation_energy_eV_per_atom": -0.121, "structure_is_by_analogy": true}, {"formula": "Cu5Zn8", "space_group": "I-43m", "share_of_atoms": 0.392, "formation_energy_eV_per_atom": -0.126, "structure_is_from": "the Materials Project"}, {"formula": "Cu2ZnGa2", "space_group": "P-3m1", "share_of_atoms": 0.045, "formation_energy_eV_per_atom": -0.12, "structure_is_by_analogy": true}], "energy_above_that_mixture_meV_per_atom": 39}, "notes_on_the_results": {"notes": ["Another structure of this formula, one from Alexandria in space group Pmmn, lies 15 meV per atom below the crystal. That structure has a formation energy of −0.099 eV per atom and 12.8 Å³ per atom, and is listed with 8 atoms in its primitive cell. On its own mesh of k-points, that structure's gap is zero in r²SCAN.", "No lower state came from starting with parallel spins."]}, "run_times": {"relaxation_and_ground_state": ["The learned potential PET-MAD, first guess at the structure, which DFT may not use (4 atoms): 9 s on 4 vCPUs (Intel Xeon).", "r²SCAN single point, 4 runs (4 atoms): from 3 s (6×6×6 k-mesh, spin-polarised) to 4 s (9×9×9 k-mesh, spin-polarised, light settings) on 4 vCPUs (AMD EPYC), summing to 13 s.", "r²SCAN relaxation, 2 runs (4 atoms, 4 steps): 5 s (9×9×9 k-mesh) and 7 s (16×16×16 k-mesh) on 4 vCPUs (AMD EPYC).", "r²SCAN single point with band energies (4 atoms, 1,024 k-points, bands at 145 k-points): 5 s on 4 vCPUs (AMD EPYC).", "Together these used 2.6 vCPU-minutes."]}}